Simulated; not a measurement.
{"formula": "ScCo2Si2", "space_group": "I4/mmm", "property": "shifts of the vibrations at Γ with pressure", "method": {"name": "harmonic modes at Γ, from force constants by perturbation theory in r²SCAN, in cells with 2% less and more volume, with the shape and atoms relaxed", "program": "The DFT code, with our own scripts for the modes and their slopes", "known_error": "In our only test on a metal, Sb, the slope was nearly twice the measured one, while in 14 insulators without moments, half of 62 measured slopes, all under 10 cm⁻¹ per GPa, were met within 0.4."}, "notes": ["A Grüneisen parameter is −d ln ν/d ln V, and a slope is that times the frequency over the bulk modulus, both at zero pressure and 0 K.", "In our tests on 20 non-magnetic metals in r²SCAN, 1.5 times the k-points along each axis changed the highest line's Grüneisen parameter by 3% or less in 18, and by 10 and 14% in the other two.", "In our tests, two codes' Grüneisen parameters differed by up to 0.15 for lines above 170 cm⁻¹, and mostly by up to 0.4 for those from 90 to 150, and none under 90 was compared.", "The k-points can move a metal's low modes far: in our tests a denser mesh raised one by half in one metal, and made a large imaginary one real in another."], "caution": "Some of these results are doubtful; see the notes after them.", "structure": {"cell": {"a": 3.747, "c": 9.54}, "sites": [["Sc", "2a", 0, 0, 0], ["Co", "4d", 0, 0.5, 0.25], ["Si", "4e", 0, 0, 0.3752]], "relaxed_in": "r²SCAN", "starting_structure": "a calculated one from the Materials Project"}, "values": {"highest_mode_slope_cm-1_per_GPa": 5.3, "highest_mode_gruneisen_parameter": 1.85, "least_gruneisen_parameter_of_modes_from_50_cm-1": 0.96, "modes": [{"frequency_cm-1": 194, "symmetry": "A2u", "allowed_in": "infrared", "gruneisen_parameter": 2.42, "slope_cm-1_per_GPa": 2.7, "kinetic_energy_and_motion": "Sc 79%, Co 18%"}, {"frequency_cm-1": 196, "symmetry": "Eu", "allowed_in": "infrared", "gruneisen_parameter": 2.3, "slope_cm-1_per_GPa": 2.6, "kinetic_energy_and_motion": "Sc 77%, Co 22%"}, {"frequency_cm-1": 238, "symmetry": "B1g", "allowed_in": "Raman", "gruneisen_parameter": 1.31, "slope_cm-1_per_GPa": 1.8, "kinetic_energy_and_motion": "Co 100%"}, {"frequency_cm-1": 248, "symmetry": "Eg", "allowed_in": "Raman", "gruneisen_parameter": 0.96, "slope_cm-1_per_GPa": 1.4, "kinetic_energy_and_motion": "Co 62%, Si 38%"}, {"frequency_cm-1": 389, "symmetry": "A2u", "allowed_in": "infrared", "gruneisen_parameter": 1.26, "slope_cm-1_per_GPa": 2.9, "kinetic_energy_and_motion": "Si 71%, Co 28%; stretches Co–Si"}, {"frequency_cm-1": 414, "symmetry": "Eu", "allowed_in": "infrared", "gruneisen_parameter": 1.43, "slope_cm-1_per_GPa": 3.5, "kinetic_energy_and_motion": "Si 73%, Co 24%; stretches Co–Si"}, {"frequency_cm-1": 423, "symmetry": "Eg", "allowed_in": "Raman", "gruneisen_parameter": 1.46, "slope_cm-1_per_GPa": 3.6, "kinetic_energy_and_motion": "Si 62%, Co 38%; stretches Co–Si"}, {"frequency_cm-1": 492, "symmetry": "A1g", "allowed_in": "Raman", "gruneisen_parameter": 1.85, "slope_cm-1_per_GPa": 5.3, "kinetic_energy_and_motion": "Si 100%"}], "bulk_modulus_GPa": 171, "percent_change_of_axes_for_1_percent_of_volume": {"a": 0.33, "c": 0.34}}, "ground_state": {"method": "r²SCAN", "program": "dft", "energy_above_hull_meV_per_atom": 0, "magnetic_order": "none"}, "notes_on_the_results": {"notes": ["If it's really a metal, free electrons largely hide the infrared lines.", "A separate calculation of its harmonic spectrum, by frozen waves, found no imaginary mode at its own wavevectors."]}, "run_times": {"this_property": ["r²SCAN relaxation in a fixed cell, 3 runs (5 atoms, 1,600 k-points): from 8 s (1 step) to 10 s (3 steps) on 16 vCPUs (AMD EPYC), summing to 26 s.", "r²SCAN relaxation in a fixed cell, 2 runs (5 atoms, 1,600 k-points): 6 s (2 steps) and 6 s (1 step) on 16 vCPUs (AMD EPYC).", "r²SCAN DFPT Γ-point phonons with their ground state, 3 runs (5 atoms, 1,600 k-points): 2.1 to 2.7 min each on 16 vCPUs (AMD EPYC), summing to 7.2 min.", "Together these used 2.1 vCPU-hours."]}}